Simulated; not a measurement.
{"formula": "Al2SbAs", "space_group": "P-4m2", "property": "point defect", "of": {"defect": "Sb on Al's site"}, "method": {"name": "HSE06 supercell at one k-point, with the atoms relaxed from where r²SCAN+rVV10 left them after a search in PBEsol, and corrected for its size, with r²SCAN+rVV10's changes of energy in a larger supercell of 96 atoms", "program": "VASP 6.6.1, with our DFT code for the band gap and the permittivities, and pydefect 0.10.1 for the correction", "known_error": "This sort of defect wasn't checked systematically, but donors' levels deeper than 0.1 eV were 0.3 eV from measured ones on average, and anion vacancies' 0.5 eV; those tests had no larger supercell and no relaxation in the hybrid."}, "notes": ["Charges from +2 to −2 were calculated, in a supercell of 48 atoms whose images lie 11.1 Å apart. There, at one mean-value k-point, away from Γ, VASP relaxed 19 defect structures with PBEsol, and then, with r²SCAN+rVV10, the best at each charge that the defect held. A relaxation stops, often at its first step in the second functional, once it is predicted to gain under 4 meV more in the first or 8 meV in the second, and that gain is counted. One that runs out of steps may have up to 50 meV left. The size correction (after Kumagai and Oba) uses a static permittivity of 11.0 to 11.2 by axis.", "Only the nearest neighbours are listed, so longer bonds may be left out.", "The remaining notes are on the crystal's structure and ground state.", "Without spin–orbit coupling, a narrow gap in r²SCAN+rVV10 of a compound of Sb, Te, Hg or Tl can be too wide as well as too narrow.", "With spin–orbit coupling a gap in r²SCAN+rVV10 is usually too narrow, so it needn't be nearer the real one than the gap without."], "values": {"host_band_gap_eV": 1.38, "stable_charges": [2, 1, 0], "transition_levels": [{"charges": "+2/+1", "above_valence_band_eV": 0.61, "below_conduction_band_eV": 0.77}, {"charges": "+1/0", "above_valence_band_eV": 1.02, "below_conduction_band_eV": 0.36}], "capture_of_a_carrier": {"charge_before": 2, "captures": "electron", "zero_phonon_line_eV": 0.77, "relaxation_energy_eV": 0.24, "mean_phonon_energy_meV": 25, "huang_rhys_factor": 9.7, "classical_barrier_to_nonradiative_capture_eV": 0.3, "emission_peak_if_radiative_eV": 0.53, "emission_width_at_300_K_eV": 0.27}}, "structure": {"cell": {"a": 4.177, "c": 5.92}, "sites": [["Al", "2g", 0, 0.5, 0.2692], ["Sb", "1a", 0, 0, 0], ["As", "1c", 0.5, 0.5, 0.5]], "relaxed_in": "r²SCAN+rVV10", "starting_structure": "an ordered model of a disordered alloy, made by putting other elements into a structure from the Materials Project or the Crystallography Open Database and relaxing it with the learned potential PET-OMat"}, "ground_state": {"method": "r²SCAN+rVV10", "program": "our DFT code", "energy_above_hull_meV_per_atom": 37, "magnetic_order": "none"}, "repeats": [{"of": "the study of a defect in HSE06", "report": ["Our DFT code repeated one HSE06 run for each charge that counts (but not −2, far from stable in VASP), on the structure that was picked from VASP's runs, with its own PAW files. Counting from the valence-band top, it has (+2/+1) at 0.57 eV (0.61 eV); (+1/0) at 0.97 eV (1.02 eV). The defect's emission peaks at 0.56 eV (0.53 eV). The band is 0.28 eV wide (0.27 eV) at 300 K, but that keeps the phonons' energy from VASP's forces. The light is that of the transition that was picked from VASP's levels, and its relaxation is 0.25 eV (0.24 eV). VASP's values are in brackets. The relaxations, the gap, the step from the supercell's k-point to the true valence-band top and the permittivity weren't repeated. Our DFT code's orbitals weren't examined, so VASP's runs decide which states count. The larger supercell wasn't repeated, so our DFT code's energies are the first one's, with the changes that VASP found in the larger.", "VASP finds no acceptor level, and the states that our DFT code repeated give none."], "run_times": {"this_calculation": ["Our DFT code, HSE06 single point, 6 runs (48 atoms, 1 k-point): from 39 s to 1.9 min (spin-polarised, charged cell) on 16 vCPUs (AMD EPYC), summing to 7.2 min.", "pydefect, finite-size charge corrections, 4 runs: 2 s each on 4 vCPUs (AMD EPYC), summing to 8 s.", "Our DFT code, r²SCAN+rVV10 single point with band energies (4 atoms, 245 k-points, bands at 26 k-points): 8 s on 4 vCPUs (AMD EPYC).", "Together these used 1.9 vCPU-hours."]}}], "notes_on_the_results": {"notes": ["VASP then relaxed the perfect cell and five of the defect's structures in HSE06, on the same lattice but without dispersion forces. The perfect cell's atoms moved by up to 0.01 Å, which gained 0.01 eV, and the defect's structures were given the same moves beforehand. The valence-band top is the perfect cell's highest level, moved by r²SCAN's step from its k-point to the true top. The gap of 1.38 eV is HSE06's by our DFT code on r²SCAN's structure, plus the 0.05 eV by which relaxing widened it at the cell's k-point. These values leave out spin–orbit coupling, which narrows the ground state's gap by 0.17 eV.", "With r²SCAN+rVV10, VASP also relaxed the states that are stable or nearly so in a larger supercell, of 96 atoms whose images lie 14.5 Å apart, and corrected them likewise. That changed their energies by −0.06 eV at +2, +0.03 eV at +1 and +0.18 eV at 0. HSE06 wasn't run in that cell, and its energies at those charges are given the same changes. A still larger cell might move a level by up to as much again, either way.", "As the Fermi level rises through the gap, the defect's charge goes from +2 to +1, then 0. (+2/+1) lies 0.61 eV above the valence-band top and 0.77 eV below the conduction-band bottom. (+1/0) lies 1.02 eV above the valence-band top and 0.36 eV below the conduction-band bottom. No negative state was found to be stable in the gap (though the crossing (0/−1) lies only 0.33 eV inside the conduction band).", "Counting from the valence-band top, the study from r²SCAN+rVV10's energies, in HSE06's gap of 1.33 eV on r²SCAN's structure, has (+2/+1) at 0.44 eV; (+1/0) at 0.89 eV.", "At a charge of +2, it has 2 As at 2.64 Å and 2 Sb at 2.75 Å, where Al had 2 As at 2.50 Å and 2 Sb at 2.62 Å. At a charge of +1, with one unpaired electron and 69% of the atoms' spin on two As and one Sb, it has 2 As at 2.74 Å and 2 Sb at 2.78 Å, where Al had 2 As at 2.50 Å and 2 Sb at 2.62 Å. At a charge of 0, it has 2 As at 2.78 to 2.83 Å and 2 Sb at 2.81 Å, where Al had 2 As at 2.50 Å and 2 Sb at 2.62 Å.", "The defect's own relaxation in HSE06 gained 0.01 eV at +2, 0.01 eV at +1, 0.01 eV at 0, 0.01 eV at −1 and 0.01 eV at −2.", "At a charge of +2 the defect can capture an electron from the conduction-band bottom, which frees 0.77 eV. The atoms then move, by 3.1 amu^½ Å in mass-weighted distance, and give 0.24 eV to phonons, so the emission peaks at 0.53 eV. Of that relaxation, 0.03 eV is the correction for the cell's size, mostly for the ions' polarisation beyond it. The motion and its forces are only those within the cell. By the forces that set off that motion, the phonons' mean energy is 25 meV, and so the Huang–Rhys factor is 9.7. That makes the band 0.18 eV wide at half its height in the cold, and 0.27 eV at 300 K. The two states' parabolas cross 0.30 eV up, which is the classical barrier to capture without light. Any error in HSE06's gap passes into these energies. Stiff modes rule the phonons' mean energy, so the Huang–Rhys factor is a lower bound. In our one test, HSE06 put the emission of C in GaN 0.6 eV too low."]}, "run_times": {"this_property": ["Our DFT code, r²SCAN single point, 2 runs (4 atoms): 5 s (96 k-points) and 9 s (392 k-points) on 4 vCPUs (AMD EPYC).", "Our DFT code, r²SCAN single point with band energies, 3 runs (4 atoms): from 5 s (96 k-points, bands at 78 k-points) to 5 s (245 k-points, bands at 4 k-points) on 4 vCPUs (AMD EPYC), summing to 15 s.", "Our DFT code, HSE06 single point with band energies (4 atoms, 245 k-points, bands at 4 k-points): 29 s on 16 vCPUs (AMD EPYC).", "Our DFT code, r²SCAN DFPT Γ-point phonons, permittivity and Born charges with their ground state (4 atoms, 216 k-points, 1,000-point k-mesh for the density and further k-points of its own for the field's response): 54 s on 4 vCPUs (AMD EPYC).", "pydefect, finite-size charge corrections, 25 runs: 2 to 3 s each on 4 vCPUs, summing to 52 s.", "Its runs, timed or not, include those on the perfect crystal, and the semilocal search for the defect's structures."]}}